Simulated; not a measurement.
{"formula": "RaCaFe4O8", "space_group": "P-31m", "property": "effective masses", "method": {"name": "r²SCAN+U without spin–orbit coupling or phonons, as the bare bands' conductivity masses, averaged over each edge's carriers at 300 K", "program": "The DFT code and BoltzTraP2 26.3.1"}, "notes": ["A carrier's mass is the harmonic mean over directions.", "The distance to the next band is the least at one k-point, among the states within 0.1 eV of the edge.", "Spin–orbit coupling on its heavy atoms can change the masses markedly.", "The moments are held in their order, which a real crystal may have lost at 300 K. Another order, even of nearly the same energy, can halve or double a heavy mass.", "These masses can depend strongly on the U, and with the same U two codes differed by a quarter in one of our tests. Real carriers in such a crystal may hop as small polarons, which are left out.", "The remaining notes are on the crystal's structure and ground state.", "Nearly all the compounds of Ra from which the hull is built are copies of like elements' compounds, so a missing competing phase is likelier than usual.", "In our tests on oxides, the gap in r²SCAN with a U missed measured ones by 0.5 eV on average, and was about as often too wide as too narrow.", "r²SCAN+U can choose the wrong magnetic order, or give one to a crystal that really has none."], "caution": "Some of these results are doubtful; see the notes after them.", "values": {"electron_mass_mₑ": 24, "electron_masses_by_direction_mₑ": {"in the ab plane": 20, "along c": 41}, "electron_density_of_states_mass_mₑ": 31, "effective_density_of_conduction_states_at_300_K_per_cm3": 4.4e+21, "conduction_bottom_at": "L", "distance_to_the_next_conduction_band_of_its_spin_eV": 0.0, "hole_mass_mₑ": 4.3, "hole_masses_by_direction_mₑ": {"in the ab plane": 5.0, "along c": 3.5}, "hole_density_of_states_mass_mₑ": 7.6, "effective_density_of_valence_states_at_300_K_per_cm3": 5.3e+20, "valence_top_at": "M", "distance_to_the_next_valence_band_of_its_spin_eV": 0.0}, "structure": {"cell": {"a": 5.448, "c": 7.708}, "sites": [["Ra", "1a", 0, 0, 0], ["Ca", "1b", 0, 0, 0.5], ["Fe", "4h", "1/3", "2/3", 0.241], ["O", "2c", "1/3", "2/3", 0], ["O", "6k", 0.3359, 0, 0.3055]], "relaxed_in": "r²SCAN+U (U = 2.5 eV on Fe)", "starting_structure": "a guess, made by putting other elements into another crystal's structure, with its cell estimated from like compounds, by learned potentials and a fit to DFT's volumes"}, "ground_state": {"method": "r²SCAN+U", "program": "dft", "energy_above_hull_meV_per_atom": 0, "magnetic_order": "antiferromagnetic"}, "notes_on_the_results": {"notes": ["The conduction band comes within 0.02 eV of its bottom at M too."], "on_the_method": {"known_error": "We have no test on magnets or on bands as narrow as its electrons' and holes', whose masses depend strongly on the functional and the U, and whose real carriers often hop as small polarons."}}, "run_times": {"this_property": ["r²SCAN+U single point with band energies, 6 runs (14 atoms, 245 k-points, spin-polarised): from 12 s (bands at 1 k-point) to 77 s (bands at 320 k-points) on 16 vCPUs (Intel Xeon), summing to 4.6 min.", "BoltzTraP2, band interpolation and Boltzmann transport (14 atoms, 30 bands, 304 irreducible k-points): 16 s on 4 vCPUs (AMD EPYC).", "Together these used 74 vCPU-minutes."]}}